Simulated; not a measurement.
{"formula": "CuZnP", "space_group": "R3m", "property": "band gap", "method": {"name": "HSE06, without phonons or spin–orbit coupling, but for the values that name the coupling", "program": "dft", "known_error": "In our tests on 80 compounds of Cu or Ag, HSE06 missed the measured gap by 0.35 eV on average, and was usually too narrow."}, "notes": ["The change that spin–orbit coupling makes to the gap is from HSE06 made self-consistent with it.", "Coordinates of k are in the reciprocal axes of the conventional cell."], "structure": {"cell": {"a": 3.984, "c": 10.513}, "sites": [["Cu", "3a", 0, 0, 0], ["Zn", "3a", 0, 0, 0.4337], ["P", "3a", 0, 0, 0.6569]], "relaxed_in": "r²SCAN", "starting_structure": "a calculated one from the Alexandria database"}, "values": {"band_gap_eV": 0.16, "gap_type": "indirect", "valence_top_at": "Γ", "conduction_bottom_at": "zone-boundary point k = (0, 0.5, 1)", "least_direct_gap_eV": 0.83, "least_direct_gap_at": "Γ", "band_gap_with_spin_orbit_eV": 0.15, "least_direct_gap_with_spin_orbit_eV": 0.82}, "ground_state": {"method": "r²SCAN", "program": "dft", "energy_above_hull_meV_per_atom": 44, "band_gap_eV": 0.0, "magnetic_order": "none"}, "notes_on_the_results": {"notes": ["The remaining notes are on the crystal's structure and ground state.", "The crystal's relaxation began in space group Cm with 3 atoms in the primitive cell, and ended within 0.03 Å of the higher symmetry of space group R3m."]}, "run_times": {"this_property": ["HSE06 single point with band energies, 2 runs (3 atoms, 336 k-points): 16 s (bands at 4 k-points) and 17 s (bands at 5 k-points) on 16 vCPUs (AMD EPYC).", "r²SCAN+SOC single point with band energies (3 atoms, 600 k-points, with a search for the band edges over many further k-points): 11 s on 16 vCPUs (AMD EPYC).", "HSE06+SOC single point with band energies, 2 runs (3 atoms, 336 k-points): 73 s (bands at 1 k-point) and 97 s (bands at 5 k-points) on 16 vCPUs (AMD EPYC).", "Together these used 57 vCPU-minutes."]}}